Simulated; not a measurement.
{"formula": "PtAuIn", "space_group": "Pmc2_1", "property": "optical response and colour of a metal", "method": {"name": "r²SCAN", "program": "dft", "known_error": "In our tests on 21 metals, its reflectance near 633 nm missed the measured one by 4 percentage points in the median, but by 19 to 28 in copper, TiN and AuAl₂, and in an earlier test by 38 in VN."}, "notes": ["The spectrum is that of independent particles, without local fields or spin–orbit coupling. The free electrons' damping isn't calculated, but taken as 0.1 eV. The transitions between bands are smeared by 0.1 eV, and their lifetimes, which would smooth peaks and dips, are left out.", "A reflectance is a flat surface's at normal incidence, and the colour is that of its mirror reflection in daylight. They and ε are means over polarisations. The film is free-standing and has that mean ε, and the sunlight is AM1.5G. The sphere is far smaller than the wavelength, and a value for a range is a mean over photon energy.", "r²SCAN puts the filled d bands of Au too high, so any transitions from them begin too low, in a true metal by some tenths of an eV.", "The lowest plasmon is taken as the first energy at which ε₁ rises through zero with an ε₂ under 2, or under 5 if that zero is sharp. The strongest peak of energy loss can lie far higher. Over 8 eV ε₁ often grazes zero, so the plasmon can be many eV wide, and another zero could have counted. Its energy hasn't been tested against measurement."], "values": {"unscreened_plasma_energy_of_free_electrons_eV": 5.93, "least_unscreened_plasma_energy_over_polarisations_eV": 4.65, "polarisation_of_plasmon_and_onset": "along b", "lowest_plasmon_eV": 10.46, "interband_onset_eV": null, "reflectance_percent": {"450 nm": 38, "550 nm": 51, "633 nm": 59, "650 nm": 61}, "permittivity_at_633_nm": {"ε1": -1.4, "ε2": 11}, "interband_ε2": {"0.5 eV": 46, "0.75 eV": 15, "1 eV": 6.5, "1.25 eV": 5.5, "1.5 eV": 8.1, "2 eV": 11, "3 eV": 9.0, "5 eV": 6.6}, "plasmonic_quality_−ε1/ε2_at_633_nm": 0.13, "colour_CIELAB": {"L*": 76, "a*": 4, "b*": 15, "C*": 15}, "sunlight_absorbed_by_an_opaque_piece_percent": 37, "daylight_through_a_10_nm_film_percent": 40, "width_of_hyperbolic_range_eV": 0.14, "absorption_of_a_small_sphere_in_water_um2_per_um3": {"400 to 700 nm": 27, "700 to 1350 nm": 6.2}, "mean_interband_ε2_from_800_to_2500_nm": 13}, "structure": {"cell": {"a": 5.788, "b": 4.652, "c": 9.324}, "sites": [["Pt", "4c", 0.25, 0.0085, 0], ["Au", "2a", 0, 0.0517, 0.2501], ["Au", "2b", 0.5, 0.4927, 0.5333], ["In", "2a", 0, 0.4926, 0.4962], ["In", "2b", 0.5, 0.0052, 0.7512]], "relaxed_in": "r²SCAN", "starting_structure": "a calculated one from the Alexandria database"}, "ground_state": {"method": "r²SCAN", "program": "dft", "energy_above_hull_meV_per_atom": 62, "magnetic_order": "none"}, "notes_on_the_results": {"notes": ["The free electrons' plasma energy is 5.93 eV (4.6 along a, 6.6 along b and 6.4 along c). The plasmon is given for light polarised along b, where the crystal conducts best. That polarisation's ε₁ first rises through zero at 2.58 eV, but with an ε₂ of 5.3 that is too damped to count as a plasmon. The lowest zero that is sharp, or has little loss, is the plasmon at 10.46 eV.", "Up to 8 eV, the mean ε₂ of the transitions between bands has a local peak of 11 at 2.0 eV. For light polarised along b, the ε₂ of the transitions between bands is already over 1 at 0.3 eV, the lowest energy that is looked at, so no onset is given. A clear window, in which it stays under 1 just above the plasmon, is looked for only where the plasmon lies under 5 eV.", "At 633 nm, by axis, ε is 9.0 + 21i along a, −6.8 + 6.1i along b and −6.4 + 6.3i along c. Depending on the polarisation, it reflects 50% along a, 65% along b and 63% along c, a contrast of 15 points.", "Between 0.5 and 5 eV, a small sphere of it in water absorbs with its most prominent peak at 2.34 eV, where its cross-section for each volume is 36 μm² per μm³ and ε is −2.6 + 5.0i for the polarisation that absorbs most. By 5 eV that cross-section has risen further, to 63. The sphere's plasmon needs ε₁ near −3.5 and a small ε₂.", "From 1.45 eV to 1.59 eV the crystal is hyperbolic: ε₁ is negative for one polarisation and positive for another, and in both larger in size than ε₂. The loss matters least at 1.52 eV, where ε is 11 + 10i along a, −15 + 9.3i along b and −14 + 8.2i along c. Its lower end is set by the positive ε₁, and just beyond it ε is 8.6 + 8.7i along a. Its upper end is set by the positive ε₁, and just beyond it ε is 13 + 13i along a."]}, "run_times": {"this_property": ["r²SCAN single point with independent-particle optics (12 atoms, 252 k-points, 126-point k-mesh for the optics, 194 bands, k·p interpolation between the k-points): 2.5 min on 4 vCPUs (Intel Xeon)."]}}